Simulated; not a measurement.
{"material": "amorphous SiO₂/largely crystalline HfO₂ with an oxide layer of 50% Sc and 50% W", "family": "dipole layers between amorphous silica and largely crystalline hafnia", "design": {"dopant": "W", "codopant": "Sc", "share": 50}, "added_cations_1e14_per_cm2": {"Sc": 3.63, "W": 3.63}, "method": "Learned potentials made this structure. NEP89 quenched the two films, and PET-MAD relaxed them, and then, with every mass set to 25 u, melted the middle of the stack at 5000 K, held it at 3200 K for 4.5 ps, cooled it to 1400 K in 9 ps and then to 100 K, and relaxed it. r²SCAN at 500 eV (PAW, Γ point, dipole correction) then relaxed it for up to 12 steps, towards 0.12 eV/Å. Atoms tagged 0 stayed where the potentials put them, and those tagged 2 moved as one body. The undoped stacks' and crystalline oxides' values were calculated beforehand in the DFT code, with the same PAW files. A threshold shift is the vacuum step of a blank, which is the same stack with a layer of HfO₂, less this stack's.", "check_against_measurements": "This method missed its check: for six elements, differences between mean shifts were 0.32 V off, where 0.25 was allowed and predicting no change gives 0.44. That supports a large change's direction, and not its size. The other quantities are unchecked. Measured with Sc alone, in other stacks: −0.05 V for a whole film of its oxide, with fixed charge taken out (Adachi et al., ECS Transactions 11(4), 157, 2007). No measured shift was compared for W.", "limits": "There is no silicon channel, gate metal or fixed charge, and the layer was put at the interface by hand. The potentials have no explicit long-range electrostatics. PET-MAD's energies favour large dipoles more than r²SCAN's do, so it probably exaggerates differences between layers. The slab's free faces can set its gap. The melt's height is fixed by an assumed volume for each oxide, which the added thickness mostly repeats.", "note": "This is one small glass. Its step scatters from glass to glass by 0.6 to 1.2 V, depending on the layer, so only the mean of many is a prediction. A state's shares are as the DFT code divides it among the atoms, and another division would give other shares.", "zero_of_the_shifts": "The blank only adds HfO₂ to HfO₂, which should shift nothing, yet its vacuum step lies 0.26 ± 0.05 V from that of the stack with no layer, for an unknown cause. So the zero of these shifts is unsure by about that much, and those from the blank were mostly more negative than the measured ones. This layer's mean shift is negative from the blank and positive from the stack with no layer, so the calculation doesn't show which way it moves a threshold.", "threshold_shift_of_all_cells_V": {"mean": -0.121, "standard_error": 0.074, "cells": 128, "mean_from_the_stack_with_no_layer": 0.144}, "r2SCAN": {"vacuum_step_hafnia_less_silica_eV": -3.008, "slab_gap_eV": 2.133, "highest_filled_state_shares": {"Si": 0.03, "O": 0.95, "Hf": 0.0, "W": 0.0, "Sc": 0.02}, "lowest_empty_state_shares": {"Si": 0.0, "O": 0.39, "Hf": 0.03, "W": 0.55, "Sc": 0.02}, "threshold_shift_V": 0.986, "largest_force_left_eV_per_angstrom": 0.056, "dopants": {"Sc": {"effective_coordination_number": 4.58, "oxygen_bond_angstrom": 2.046, "share_of_its_oxygens_on_Si": 0.39, "share_of_its_oxygens_on_Hf": 0.44}, "W": {"effective_coordination_number": 4.47, "oxygen_bond_angstrom": 1.841, "share_of_its_oxygens_on_Si": 0.05, "share_of_its_oxygens_on_Hf": 0.7}}, "Si_O_Si_bridges": 44, "oxygens_on_one_Si": 8, "O_O_bonds": 0}, "structure_from_the_learned_potentials": {"cell_angstrom": [10.5, 10.5, 30.0], "elements": "Si O Si O Si O Si Si O O O Si O Si O O O Si O O O O Si O Si O O O O Si O O O O O O Si Si Si Si Si O O O O O Si O O O O O O O O O Si O O O Si Si O O O Si O Si O O Si Si O O Hf Hf O O Hf O Hf O O O O Hf Hf O Hf O Hf O O Hf O O O O O Hf O Hf O O O O Hf O O O O Hf O O Hf O O Hf Hf O O Hf O Hf Hf O Hf O O O Hf O O O Hf O O O O O O Hf Hf O W O O O O O O O O O O O Sc Sc W O O O Sc Sc O W O O O W", "tags": "01010000111111011111110110011001001011101000011110000010000101001101001012122112212112211222111221112121111122121111221112221212122122122212122211111111111111111111111111", "positions_angstrom": [[3.743, 9.258, 7.427], [4.491, 4.502, 10.846], [0.996, 9.025, 6.585], [3.696, 1.933, 10.986], [5.669, 6.847, 7.593], [3.729, 0.395, 7.64], [1.188, 6.043, 6.266], [9.689, 3.949, 6.034], [8.757, 6.875, 13.88], [0.393, 8.45, 13.447], [9.498, 0.821, 12.97], [8.708, 1.301, 9.483], [1.163, 8.222, 10.704], [1.356, 3.714, 10.763], [6.398, 7.084, 9.018], [8.597, 4.545, 12.367], [5.498, 5.642, 16.873], [7.711, 3.673, 11.286], [0.104, 4.487, 10.079], [8.882, 0.022, 10.445], [6.538, 3.011, 12.197], [1.99, 4.397, 12.072], [3.985, 4.706, 6.387], [8.537, 8.967, 12.472], [3.41, 0.858, 14.012], [5.349, 4.508, 5.461], [6.988, 3.467, 7.295], [8.612, 2.563, 10.509], [4.746, 6.002, 14.203], [10.188, 5.199, 8.7], [9.614, 4.097, 7.662], [2.563, 0.429, 12.703], [8.946, 6.193, 8.984], [3.477, 3.138, 6.626], [2.431, 3.647, 9.523], [4.702, 2.614, 8.707], [6.419, 1.728, 13.201], [8.895, 6.142, 12.384], [3.943, 3.241, 10.013], [4.295, 1.884, 7.323], [8.481, 0.005, 12.014], [2.595, 9.152, 6.277], [4.532, 5.652, 7.637], [8.241, 4.316, 5.329], [0.747, 9.041, 8.196], [1.046, 2.158, 11.19], [1.075, 7.554, 12.201], [7.839, 6.784, 11.306], [10.434, 6.404, 11.992], [8.18, 1.117, 6.291], [0.695, 7.567, 5.918], [9.844, 1.242, 8.3], [0.072, 10.287, 6.097], [0.232, 5.026, 5.448], [2.01, 0.043, 10.096], [2.716, 5.594, 5.862], [6.854, 4.629, 6.144], [5.634, 1.477, 6.51], [7.288, 1.22, 8.702], [6.94, 0.482, 12.292], [9.772, 1.103, 6.649], [9.28, 8.454, 13.801], [5.046, 8.304, 7.09], [3.22, 8.6, 8.82], [7.14, 4.649, 10.116], [7.542, 6.204, 9.82], [6.85, 6.189, 6.653], [1.768, 9.072, 9.485], [0.929, 5.877, 7.877], [10.278, 2.436, 5.85], [2.309, 1.126, 11.242], [7.044, 1.832, 7.205], [6.639, 3.098, 18.413], [3.054, 2.991, 22.658], [7.069, 9.595, 16.637], [1.805, 6.483, 24.245], [5.908, 4.737, 24.668], [2.663, 4.306, 15.986], [5.41, 1.424, 18.928], [0.658, 4.734, 24.671], [1.806, 2.985, 24.245], [10.009, 8.025, 17.839], [8.303, 2.984, 22.659], [7.264, 9.497, 18.69], [5.154, 8.412, 17.429], [9.717, 8.233, 23.14], [7.055, 2.985, 24.245], [3.6, 5.953, 18.74], [2.904, 2.87, 20.603], [0.661, 8.234, 24.665], [4.468, 8.237, 23.14], [5.582, 9.987, 22.855], [4.222, 4.837, 20.94], [5.388, 4.777, 19.082], [3.46, 10.228, 15.15], [0.66, 1.236, 24.668], [8.302, 6.488, 22.658], [9.269, 1.28, 21.124], [1.652, 4.538, 20.718], [5.608, 8.412, 19.418], [3.101, 4.739, 24.617], [7.906, 6.464, 20.602], [0.331, 6.482, 22.855], [4.15, 3.022, 18.992], [4.153, 8.079, 20.866], [0.294, 6.175, 16.352], [8.29, 10.029, 20.501], [7.005, 8.344, 20.936], [0.333, 2.986, 22.854], [3.052, 9.984, 22.657], [9.498, 8.054, 20.72], [9.718, 4.733, 23.142], [9.3, 3.097, 18.942], [4.274, 1.306, 21.024], [2.833, 10.096, 20.541], [1.616, 8.32, 20.798], [8.352, 1.239, 24.616], [1.804, 9.984, 24.242], [2.175, 5.82, 17.203], [4.337, 10.139, 19.179], [8.44, 4.713, 16.499], [9.718, 1.236, 23.141], [5.91, 1.235, 24.67], [7.054, 6.486, 24.244], [8.072, 2.88, 20.553], [3.102, 8.235, 24.615], [2.734, 6.416, 20.554], [3.102, 1.237, 24.61], [1.792, 1.265, 20.344], [8.349, 4.736, 24.613], [4.468, 4.737, 23.141], [6.873, 4.588, 20.575], [8.353, 8.236, 24.617], [8.302, 9.987, 22.659], [0.111, 4.631, 19.436], [5.582, 2.986, 22.856], [3.053, 6.486, 22.658], [5.911, 8.238, 24.668], [7.381, 1.884, 14.512], [0.329, 9.984, 22.855], [2.498, 1.443, 17.261], [4.47, 1.235, 23.139], [7.056, 9.986, 24.246], [5.581, 6.488, 22.854], [1.747, 2.694, 16.288], [10.463, 2.372, 16.003], [5.503, 0.52, 17.105], [1.962, 9.315, 18.54], [9.38, 4.75, 21.053], [7.838, 7.506, 16.674], [3.201, 7.244, 16.163], [5.993, 8.328, 15.162], [2.436, 2.064, 14.708], [4.868, 1.494, 13.681], [1.284, 3.927, 17.936], [1.137, 6.473, 19.068], [8.27, 2.745, 17.222], [3.603, 5.415, 12.375], [9.082, 6.306, 16.987], [6.351, 6.572, 19.229], [10.03, 10.149, 19.394], [9.0, 5.918, 18.809], [9.141, 1.011, 14.835], [3.718, 9.888, 17.025], [8.196, 0.816, 16.798], [0.404, 8.605, 19.249], [8.822, 9.414, 15.069], [6.93, 1.167, 20.236], [2.552, 7.061, 12.542], [4.982, 6.91, 15.702]]}, "structure_after_r2SCAN": {"cell_angstrom": [10.5, 10.5, 30.0], "elements": "Si O Si O Si O Si Si O O O Si O Si O O O Si O O O O Si O Si O O O O Si O O O O O O Si Si Si Si Si O O O O O Si O O O O O O O O O Si O O O Si Si O O O Si O Si O O Si Si O O Hf Hf O O Hf O Hf O O O O Hf Hf O Hf O Hf O O Hf O O O O O Hf O Hf O O O O Hf O O O O Hf O O Hf O O Hf Hf O O Hf O Hf Hf O Hf O O O Hf O O O Hf O O O O O O Hf Hf O W O O O O O O O O O O O Sc Sc W O O O Sc Sc O W O O O W", "tags": "01010000111111011111110110011001001011101000011110000010000101001101001012122112212112211222111221112121111122121111221112221212122122122212122211111111111111111111111111", "positions_angstrom": [[3.743, 9.258, 7.427], [4.521, 4.553, 10.733], [0.996, 9.025, 6.585], [3.704, 2.0, 10.96], [5.669, 6.847, 7.593], [3.729, 0.395, 7.64], [1.188, 6.043, 6.266], [9.689, 3.949, 6.034], [8.864, 6.755, 13.895], [0.449, 8.415, 13.435], [9.616, 0.632, 12.856], [8.712, 1.256, 9.455], [1.175, 8.347, 10.717], [1.341, 3.7, 10.733], [6.398, 7.084, 9.018], [8.668, 4.465, 12.319], [5.471, 5.431, 16.494], [7.76, 3.623, 11.22], [0.079, 4.476, 10.08], [8.866, -0.076, 10.35], [6.573, 2.955, 12.109], [1.957, 4.402, 12.034], [3.985, 4.706, 6.387], [8.594, 8.812, 12.349], [3.523, 0.67, 13.725], [5.349, 4.508, 5.461], [6.988, 3.467, 7.295], [8.67, 2.486, 10.518], [4.873, 5.835, 13.856], [10.188, 5.199, 8.7], [9.614, 4.097, 7.662], [2.687, 0.242, 12.417], [8.946, 6.193, 8.984], [3.477, 3.138, 6.626], [2.41, 3.659, 9.489], [4.702, 2.614, 8.707], [6.515, 1.697, 13.129], [8.95, 6.053, 12.318], [3.935, 3.283, 9.958], [4.295, 1.884, 7.323], [8.55, -0.133, 11.92], [2.595, 9.152, 6.277], [4.532, 5.652, 7.637], [8.241, 4.316, 5.329], [0.747, 9.041, 8.196], [1.067, 2.144, 11.168], [1.118, 7.577, 12.145], [7.832, 6.69, 11.32], [10.452, 6.443, 11.917], [8.18, 1.117, 6.291], [0.695, 7.567, 5.918], [9.844, 1.242, 8.3], [0.072, 10.287, 6.097], [0.232, 5.026, 5.448], [2.013, 0.144, 9.887], [2.716, 5.594, 5.862], [6.854, 4.629, 6.144], [5.634, 1.477, 6.51], [7.288, 1.22, 8.702], [7.064, 0.399, 12.325], [9.772, 1.103, 6.649], [9.344, 8.365, 13.689], [5.046, 8.304, 7.09], [3.22, 8.6, 8.82], [7.188, 4.602, 10.065], [7.54, 6.178, 9.796], [6.85, 6.189, 6.653], [1.781, 9.117, 9.445], [0.929, 5.877, 7.877], [10.278, 2.436, 5.85], [2.341, 1.131, 11.098], [7.044, 1.832, 7.205], [6.485, 2.89, 17.935], [2.976, 2.768, 22.075], [7.002, 9.431, 16.226], [1.728, 6.26, 23.662], [5.831, 4.514, 24.086], [2.754, 4.084, 15.588], [5.268, 1.211, 18.469], [0.581, 4.511, 24.088], [1.728, 2.762, 23.662], [10.048, 7.823, 17.087], [8.226, 2.762, 22.076], [7.173, 9.282, 18.238], [5.096, 8.172, 16.992], [9.64, 8.01, 22.558], [6.978, 2.762, 23.662], [3.518, 5.784, 18.252], [2.744, 2.697, 20.012], [0.584, 8.011, 24.082], [4.39, 8.014, 22.557], [5.505, 9.764, 22.272], [4.121, 4.611, 20.408], [5.293, 4.576, 18.581], [3.498, 9.952, 14.754], [0.583, 1.013, 24.085], [8.225, 6.265, 22.075], [9.22, 1.08, 20.521], [1.518, 4.361, 20.168], [5.545, 8.189, 18.984], [3.024, 4.516, 24.034], [7.866, 6.228, 20.006], [0.254, 6.259, 22.272], [4.043, 2.844, 18.465], [4.073, 7.861, 20.378], [0.257, 5.711, 15.928], [8.242, 9.83, 19.92], [6.983, 8.115, 20.442], [0.256, 2.763, 22.271], [2.974, 9.762, 22.074], [9.458, 7.789, 20.067], [9.641, 4.51, 22.559], [9.137, 2.978, 18.26], [4.168, 1.121, 20.444], [2.698, 9.872, 19.986], [1.529, 8.109, 20.214], [8.275, 1.016, 24.033], [1.727, 9.761, 23.659], [2.166, 5.61, 16.674], [4.261, 9.887, 18.706], [8.223, 4.57, 15.826], [9.641, 1.013, 22.558], [5.832, 1.012, 24.087], [6.976, 6.263, 23.661], [8.012, 2.668, 19.915], [3.025, 8.012, 24.032], [2.596, 6.201, 20.015], [3.024, 1.014, 24.027], [1.681, 1.044, 19.823], [8.272, 4.514, 24.03], [4.39, 4.514, 22.558], [6.817, 4.363, 20.04], [8.276, 8.013, 24.034], [8.224, 9.764, 22.076], [-0.01, 4.427, 18.781], [5.504, 2.763, 22.273], [2.975, 6.263, 22.075], [5.833, 8.015, 24.084], [7.498, 1.974, 14.429], [0.252, 9.762, 22.272], [2.596, 1.138, 16.896], [4.392, 1.012, 22.556], [6.978, 9.763, 23.663], [5.504, 6.265, 22.27], [1.867, 2.451, 15.966], [10.62, 2.132, 15.634], [5.444, 0.311, 16.661], [1.898, 9.076, 17.971], [9.329, 4.535, 20.447], [7.689, 7.329, 16.326], [3.215, 7.033, 15.685], [5.996, 8.204, 14.732], [2.556, 1.865, 14.378], [4.989, 1.359, 13.576], [1.42, 3.61, 17.582], [1.032, 6.275, 18.511], [7.86, 2.601, 16.529], [3.583, 5.412, 12.228], [8.969, 6.102, 16.279], [6.264, 6.362, 18.768], [9.948, 9.885, 18.771], [8.921, 5.721, 18.129], [9.279, 0.834, 14.71], [3.621, 9.624, 16.617], [8.15, 0.654, 16.502], [0.313, 8.332, 18.6], [8.815, 9.295, 14.912], [6.855, 0.952, 19.704], [2.581, 7.078, 12.485], [5.036, 6.766, 15.346]]}, "run_times": ["melt and quench of 2 cells with the learned potential PET-MAD, 64 runs (170 atoms): 4,254 to 5,451 s each on 4 vCPUs (AMD EPYC).", "r²SCAN relaxation, 128 runs (170 atoms): 150 to 1,060 s each on 16 vCPUs (AMD EPYC, Intel Xeon).", "HSE06 single point, 4 runs (170 atoms): 448 to 1,343 s each on 16 vCPUs (AMD EPYC, Intel Xeon)."]}